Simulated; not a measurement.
{"formula": "CdSnBrCl3", "space_group": "Cmcm", "property": "spin–orbit splittings at the band edges", "method": {"name": "r²SCAN with spin–orbit coupling", "program": "dft", "known_error": "In our tests on 11 semiconductors with no atom heavier than tellurium, r²SCAN's split-off energies were typically 5% under the measured ones (in Carrier and Wei, arXiv:cond-mat/0403409), while its gaps are usually too narrow, and its spin splittings have had only one test against measurement (Sakano et al., arXiv:1205.3005)."}, "notes": ["The bands, and so the gap, were made self-consistent with spin–orbit coupling, with no atom moved.", "The crystal has an inversion, which with time reversal keeps every level twofold, so no band's spins are split.", "Coordinates of k are in the reciprocal axes of the conventional cell.", "The remaining notes are on the crystal's structure and ground state.", "The gap of a halide in r²SCAN+rVV10 is typically 25 to 35% too narrow, by our tests."], "caution": "The crystal's structure or ground state is in some doubt; see the notes after the results.", "values": {"r²SCAN_gap_without_the_coupling_eV": 2.69, "r²SCAN_gap_with_the_coupling_eV": 2.65, "valence_top_at": "zone-boundary point k = (0, 1, 0)", "conduction_bottom_at": "near k = (0.4, 0.02, 0)", "valence_spin_splitting_meV": 0, "valence_spin_splitting_coefficient_α_eV_Å": 0, "conduction_spin_splitting_meV": 0, "conduction_spin_splitting_coefficient_α_eV_Å": 0}, "structure": {"cell": {"a": 4.064, "b": 13.92, "c": 11.875}, "sites": [["Cd", "4c", 0, 0.3346, 0.25], ["Sn", "4a", 0, 0, 0], ["Br", "4c", 0, 0.711, 0.25], ["Cl", "4c", 0, 0.9795, 0.25], ["Cl", "8f", 0, 0.3627, 0.033]], "relaxed_in": "r²SCAN+rVV10", "starting_structure": "a calculated one from the Alexandria database"}, "ground_state": {"method": "r²SCAN+rVV10", "program": "dft", "energy_above_hull_meV_per_atom": 90, "magnetic_order": "none"}, "notes_on_the_results": {"notes": ["Without the coupling, neither edge is a threefold level that lies clear of the other bands, so no split-off energy is given.", "The remaining notes are on the crystal's structure and ground state.", "The crystal's relaxation moved far from the starting structure."]}, "run_times": {"this_property": ["r²SCAN single point, 2 runs (12 atoms): 6 s (40 k-points) and 7 s (108 k-points) on 4 vCPUs (AMD EPYC).", "r²SCAN single point with band energies (12 atoms, 40 k-points, bands at 58 k-points): 9 s on 16 vCPUs (Intel Xeon).", "r²SCAN single point with band energies, 2 runs (12 atoms, 40 k-points): 6 s (bands at 18 k-points) and 7 s (bands at 19 k-points) on 4 vCPUs (AMD EPYC).", "r²SCAN+SOC single point with band energies (12 atoms, 40 k-points, with a search for the band edges over many further k-points): 8 s on 16 vCPUs (AMD EPYC).", "Together these used 6.3 vCPU-minutes."]}}